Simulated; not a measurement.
{"material": "amorphous SiO₂/largely crystalline HfO₂ with an oxide layer of 50% Bi and 50% La", "family": "dipole layers between amorphous silica and largely crystalline hafnia", "design": {"dopant": "La", "codopant": "Bi", "share": 50}, "added_cations_1e14_per_cm2": {"Bi": 3.63, "La": 3.63}, "method": "Learned potentials made this structure. NEP89 quenched the two films, and PET-MAD relaxed them, and then, with every mass set to 25 u, melted the middle of the stack at 5000 K, held it at 3200 K for 4.5 ps, cooled it to 1400 K in 9 ps and then to 100 K, and relaxed it. r²SCAN at 500 eV (PAW, Γ point, dipole correction) then relaxed it for up to 12 steps, towards 0.12 eV/Å. Atoms tagged 0 stayed where the potentials put them, and those tagged 2 moved as one body. The undoped stacks' and crystalline oxides' values were calculated beforehand in the DFT code, with the same PAW files. A threshold shift is the vacuum step of a blank, which is the same stack with a layer of HfO₂, less this stack's.", "check_against_measurements": "This method missed its check: for six elements, differences between mean shifts were 0.32 V off, where 0.25 was allowed and predicting no change gives 0.44. That supports a large change's direction, and not its size. The other quantities are unchecked. No measured shift was compared for Bi.", "limits": "There is no silicon channel, gate metal or fixed charge, and the layer was put at the interface by hand. The potentials have no explicit long-range electrostatics. PET-MAD's energies favour large dipoles more than r²SCAN's do, so it probably exaggerates differences between layers. The slab's free faces can set its gap. The melt's height is fixed by an assumed volume for each oxide, which the added thickness mostly repeats.", "note": "This is one small glass. Its step scatters from glass to glass by 0.6 to 1.2 V, depending on the layer, so only the mean of many is a prediction. A state's shares are as the DFT code divides it among the atoms, and another division would give other shares.", "zero_of_the_shifts": "The blank only adds HfO₂ to HfO₂, which should shift nothing, yet its vacuum step lies 0.26 ± 0.05 V from that of the stack with no layer, for an unknown cause. So the zero of these shifts is unsure by about that much, and those from the blank were mostly more negative than the measured ones.", "threshold_shift_of_all_cells_V": {"mean": -0.727, "standard_error": 0.077, "cells": 128, "mean_from_the_stack_with_no_layer": -0.463}, "r2SCAN": {"vacuum_step_hafnia_less_silica_eV": -0.846, "slab_gap_eV": 3.609, "highest_filled_state_shares": {"Si": 0.0, "O": 0.95, "Hf": 0.04, "La": 0.0, "Bi": 0.01}, "lowest_empty_state_shares": {"Si": 0.01, "O": 0.45, "Hf": 0.04, "La": 0.06, "Bi": 0.43}, "threshold_shift_V": -0.755, "largest_force_left_eV_per_angstrom": 0.093, "dopants": {"Bi": {"effective_coordination_number": 3.67, "oxygen_bond_angstrom": 2.2, "share_of_its_oxygens_on_Si": 0.31, "share_of_its_oxygens_on_Hf": 0.54}, "La": {"effective_coordination_number": 5.1, "oxygen_bond_angstrom": 2.413, "share_of_its_oxygens_on_Si": 0.28, "share_of_its_oxygens_on_Hf": 0.61}}, "Si_O_Si_bridges": 44, "oxygens_on_one_Si": 8, "O_O_bonds": 0}, "structure_from_the_learned_potentials": {"cell_angstrom": [10.5, 10.5, 30.0], "elements": "Si Si Si Si O Si O O O O O O O O Si O Si O O O O Si Si O Si O Si Si O Si O Si O O Si O O Si Si O Si O O O Si O Si O O O O O O O O Si O O O Si O O O O O O Si O O O Si O O O O Hf Hf Hf O O Hf O Hf O Hf O O Hf O O Hf Hf O O Hf Hf O O Hf Hf O O O O Hf O O Hf O Hf O O Hf O O O O O O O Hf O O O O Hf Hf O O O O O Hf Hf O O O O O O O O Hf Hf O O La La O La Bi O O O O O La O O Bi Bi Bi O O", "tags": "10110101010010101001100110010000001010010001110011011111001011010101111012222222211112211112212111111122111221212121221211121121221112221212222211111111111111111111", "positions_angstrom": [[5.162, 9.616, 12.229], [0.029, 0.477, 6.477], [7.323, 3.162, 11.305], [1.214, 0.959, 9.981], [0.359, 4.674, 5.838], [1.011, 1.456, 12.696], [9.82, 3.483, 7.86], [10.17, 0.502, 12.542], [0.684, 6.24, 8.048], [6.305, 8.484, 12.153], [0.181, 1.954, 5.826], [3.672, 9.9, 8.13], [9.955, 7.321, 10.457], [10.15, 7.222, 5.849], [4.863, 3.815, 9.769], [7.643, 7.976, 5.927], [10.341, 6.121, 9.484], [6.54, 6.491, 7.725], [8.519, 3.264, 5.557], [4.785, 10.134, 10.67], [0.765, 7.012, 14.847], [5.299, 6.483, 8.737], [2.772, 0.63, 7.528], [4.508, 4.462, 13.382], [9.192, 0.921, 11.278], [7.267, 3.893, 7.78], [9.726, 9.904, 8.998], [3.585, 4.945, 12.157], [4.418, 3.445, 8.229], [9.18, 8.419, 6.354], [9.658, 9.838, 5.678], [4.358, 3.107, 6.658], [4.987, 6.878, 5.646], [2.139, 1.494, 8.756], [0.64, 4.5, 12.024], [1.559, 10.446, 6.686], [1.403, 7.716, 12.496], [0.732, 6.16, 6.418], [6.57, 6.749, 6.137], [5.224, 7.985, 9.319], [3.713, 6.039, 6.309], [9.44, 8.628, 7.973], [3.912, 6.239, 7.913], [5.878, 2.83, 10.554], [4.119, 9.17, 9.549], [3.716, 6.505, 11.772], [8.556, 4.02, 8.734], [9.779, 0.637, 7.922], [7.934, 1.741, 11.896], [10.192, 5.549, 12.842], [2.232, 6.563, 5.916], [10.287, 1.693, 10.292], [5.572, 5.312, 9.798], [9.206, 7.8, 13.378], [8.357, 3.251, 10.067], [0.114, 7.077, 13.295], [7.074, 5.351, 5.486], [8.817, 5.601, 9.057], [0.388, 2.983, 12.506], [9.993, 3.36, 6.249], [0.552, 4.911, 10.445], [2.0, 1.131, 11.4], [3.708, 4.437, 5.961], [0.746, 9.928, 9.614], [3.584, 1.677, 6.569], [2.074, 4.813, 12.746], [7.146, 3.866, 6.155], [3.617, 4.011, 10.808], [2.843, 8.436, 10.276], [8.718, 10.18, 10.27], [2.866, 7.89, 11.802], [5.812, 2.971, 5.925], [1.907, 1.214, 14.0], [0.71, 6.667, 24.461], [7.713, 6.667, 24.454], [4.213, 0.048, 22.983], [5.962, 2.713, 24.084], [7.712, 0.05, 22.985], [5.962, 4.183, 22.691], [9.465, 6.712, 22.498], [9.462, 2.712, 24.09], [4.062, 7.969, 20.071], [4.276, 4.39, 18.975], [7.656, 2.855, 20.517], [7.646, 9.66, 18.979], [5.964, 6.711, 22.498], [9.463, 4.184, 22.699], [6.039, 1.396, 17.042], [2.322, 0.169, 18.8], [6.118, 2.913, 18.433], [5.98, 7.036, 20.335], [7.713, 5.298, 22.98], [7.708, 3.86, 24.511], [0.653, 5.047, 17.023], [0.713, 5.3, 22.986], [0.708, 4.328, 19.039], [7.795, 4.966, 16.988], [7.699, 8.154, 20.644], [0.524, 9.622, 18.977], [2.509, 1.53, 20.346], [5.765, 0.346, 18.893], [9.275, 8.322, 18.643], [2.459, 1.464, 22.501], [2.461, 9.436, 22.7], [9.48, 1.772, 20.365], [0.696, 0.278, 20.831], [6.241, 8.189, 18.595], [0.71, 0.05, 22.986], [5.964, 1.46, 22.5], [7.771, 4.336, 19.072], [2.459, 6.714, 22.502], [0.722, 5.521, 20.806], [4.212, 5.299, 22.982], [4.58, 4.878, 16.949], [4.214, 6.665, 24.456], [3.7, 8.919, 12.739], [9.462, 9.435, 22.694], [4.213, 3.858, 24.509], [7.382, 0.001, 17.06], [5.963, 9.432, 22.694], [5.894, 1.653, 20.413], [7.672, 0.329, 20.754], [7.812, 5.596, 20.807], [0.712, 1.418, 24.461], [9.474, 0.399, 18.871], [9.388, 7.047, 20.416], [2.462, 2.712, 24.086], [9.48, 5.709, 18.907], [7.711, 9.109, 24.511], [0.709, 9.11, 24.512], [4.181, 0.407, 20.94], [4.208, 2.85, 20.307], [2.493, 6.779, 20.464], [2.461, 7.963, 24.088], [4.213, 9.107, 24.51], [0.713, 3.86, 24.514], [0.855, 8.031, 20.188], [7.713, 1.418, 24.46], [5.995, 5.468, 19.088], [4.212, 1.416, 24.455], [2.462, 4.185, 22.697], [9.462, 1.463, 22.504], [5.963, 7.961, 24.084], [9.461, 7.962, 24.084], [3.004, 3.145, 15.524], [3.395, 7.743, 16.102], [2.58, 5.378, 15.788], [4.197, 9.109, 18.04], [5.378, 0.351, 13.23], [7.87, 6.919, 11.651], [4.246, 2.128, 13.854], [4.16, 0.705, 16.592], [4.182, 5.521, 20.854], [0.828, 2.798, 20.469], [5.997, 2.657, 15.407], [7.349, 4.509, 12.148], [9.562, 6.676, 16.796], [9.501, 3.179, 18.792], [2.561, 5.576, 18.836], [6.198, 4.773, 15.584], [2.181, 1.677, 16.693], [1.932, 8.886, 15.205], [0.993, 8.893, 17.122], [2.438, 2.98, 18.432]]}, "structure_after_r2SCAN": {"cell_angstrom": [10.5, 10.5, 30.0], "elements": "Si Si Si Si O Si O O O O O O O O Si O Si O O O O Si Si O Si O Si Si O Si O Si O O Si O O Si Si O Si O O O Si O Si O O O O O O O O Si O O O Si O O O O O O Si O O O Si O O O O Hf Hf Hf O O Hf O Hf O Hf O O Hf O O Hf Hf O O Hf Hf O O Hf Hf O O O O Hf O O Hf O Hf O O Hf O O O O O O O Hf O O O O Hf Hf O O O O O Hf Hf O O O O O O O O Hf Hf O O La La O La Bi O O O O O La O O Bi Bi Bi O O", "tags": "10110101010010101001100110010000001010010001110011011111001011010101111012222222211112211112212111111122111221212121221211121121221112221212222211111111111111111111", "positions_angstrom": [[5.151, 9.557, 12.216], [0.029, 0.477, 6.477], [7.306, 3.14, 11.305], [1.193, 0.964, 9.965], [0.359, 4.674, 5.838], [0.965, 1.42, 12.662], [9.82, 3.483, 7.86], [10.128, 0.472, 12.505], [0.684, 6.24, 8.048], [6.272, 8.413, 12.135], [0.181, 1.954, 5.826], [3.672, 9.9, 8.13], [9.967, 7.297, 10.438], [10.15, 7.222, 5.849], [4.864, 3.804, 9.753], [7.643, 7.976, 5.927], [10.35, 6.096, 9.467], [6.54, 6.491, 7.725], [8.519, 3.264, 5.557], [4.82, 10.13, 10.663], [0.798, 7.036, 14.57], [5.299, 6.483, 8.737], [2.772, 0.63, 7.528], [4.495, 4.66, 13.254], [9.159, 0.903, 11.252], [7.267, 3.893, 7.78], [9.726, 9.904, 8.998], [3.54, 4.989, 12.025], [4.418, 3.445, 8.229], [9.18, 8.419, 6.354], [9.658, 9.838, 5.678], [4.358, 3.107, 6.658], [4.987, 6.878, 5.646], [2.139, 1.494, 8.756], [0.617, 4.467, 11.96], [1.559, 10.446, 6.686], [1.348, 7.716, 12.246], [0.732, 6.16, 6.418], [6.57, 6.749, 6.137], [5.255, 7.988, 9.312], [3.713, 6.039, 6.309], [9.44, 8.628, 7.973], [3.912, 6.239, 7.913], [5.87, 2.812, 10.541], [4.164, 9.192, 9.517], [3.626, 6.495, 11.474], [8.556, 4.02, 8.734], [9.779, 0.637, 7.922], [7.899, 1.713, 11.871], [10.134, 5.521, 12.714], [2.232, 6.563, 5.916], [10.259, 1.691, 10.278], [5.582, 5.301, 9.792], [9.166, 7.778, 13.227], [8.352, 3.284, 10.086], [0.08, 7.074, 13.07], [7.074, 5.351, 5.486], [8.817, 5.601, 9.057], [0.392, 2.966, 12.502], [9.993, 3.36, 6.249], [0.554, 4.855, 10.376], [1.975, 1.123, 11.379], [3.708, 4.437, 5.961], [0.731, 9.932, 9.622], [3.584, 1.677, 6.569], [2.045, 4.853, 12.651], [7.146, 3.866, 6.155], [3.59, 3.964, 10.751], [2.825, 8.5, 10.124], [8.686, 10.173, 10.239], [2.816, 7.884, 11.603], [5.812, 2.971, 5.925], [1.839, 1.086, 13.946], [0.782, 6.728, 23.923], [7.785, 6.727, 23.916], [4.284, 0.108, 22.446], [6.034, 2.773, 23.546], [7.784, 0.11, 22.447], [6.034, 4.244, 22.154], [9.536, 6.772, 21.961], [9.533, 2.773, 23.553], [4.141, 8.015, 19.549], [4.341, 4.441, 18.47], [7.72, 2.899, 20.018], [7.727, 9.707, 18.413], [6.035, 6.771, 21.96], [9.535, 4.244, 22.162], [6.104, 1.415, 16.521], [2.413, 0.278, 18.337], [6.21, 2.923, 17.907], [6.062, 7.093, 19.795], [7.785, 5.358, 22.443], [7.78, 3.921, 23.974], [0.672, 4.967, 16.539], [0.784, 5.36, 22.449], [0.768, 4.356, 18.542], [7.874, 4.927, 16.488], [7.779, 8.212, 20.096], [0.615, 9.689, 18.509], [2.61, 1.635, 19.842], [5.839, 0.37, 18.339], [9.374, 8.366, 18.085], [2.531, 1.524, 21.964], [2.533, 9.496, 22.162], [9.546, 1.806, 19.839], [0.754, 0.328, 20.316], [6.324, 8.225, 18.042], [0.782, 0.111, 22.449], [6.036, 1.521, 21.963], [7.831, 4.359, 18.57], [2.53, 6.775, 21.965], [0.823, 5.564, 20.274], [4.284, 5.359, 22.445], [4.691, 4.883, 16.449], [4.286, 6.725, 23.919], [3.666, 8.835, 12.608], [9.533, 9.495, 22.157], [4.285, 3.918, 23.972], [7.477, 0.066, 16.512], [6.035, 9.493, 22.156], [5.98, 1.681, 19.875], [7.741, 0.369, 20.204], [7.875, 5.66, 20.29], [0.783, 1.478, 23.924], [9.553, 0.441, 18.337], [9.456, 7.106, 19.887], [2.534, 2.772, 23.549], [9.536, 5.732, 18.42], [7.782, 9.169, 23.974], [0.781, 9.17, 23.974], [4.265, 0.463, 20.404], [4.323, 2.908, 19.804], [2.563, 6.829, 19.922], [2.533, 8.023, 23.55], [4.285, 9.168, 23.973], [0.784, 3.921, 23.976], [0.92, 8.076, 19.69], [7.784, 1.478, 23.923], [6.072, 5.506, 18.581], [4.283, 1.476, 23.918], [2.534, 4.245, 22.16], [9.533, 1.524, 21.967], [6.034, 8.021, 23.546], [9.533, 8.022, 23.547], [3.065, 3.14, 15.097], [3.523, 7.772, 15.614], [2.648, 5.429, 15.453], [4.242, 9.16, 17.524], [5.333, 0.229, 13.288], [7.821, 6.891, 11.529], [4.302, 2.165, 13.554], [4.188, 0.787, 16.076], [4.224, 5.562, 20.316], [0.883, 2.836, 19.968], [6.032, 2.715, 14.878], [7.299, 4.461, 12.185], [9.553, 6.62, 16.294], [9.566, 3.209, 18.293], [2.642, 5.674, 18.245], [6.274, 4.845, 15.05], [2.167, 1.708, 16.28], [2.04, 8.93, 14.76], [1.28, 9.028, 16.726], [2.536, 3.083, 17.995]]}, "run_times": ["melt and quench of 2 cells with the learned potential PET-MAD, 64 runs (164 atoms): 2,328 to 7,603 s each on 4 vCPUs (AMD EPYC, Intel Xeon).", "r²SCAN relaxation, 128 runs (164 atoms): 131 to 1,027 s each on 16 vCPUs (AMD EPYC, Intel Xeon).", "HSE06 single point, 4 runs (164 atoms): 417 to 1,067 s each on 16 vCPUs (AMD EPYC, Intel Xeon)."]}